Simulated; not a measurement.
{"formula": "Ba2Ga2SiO7", "space_group": "P2_1", "property": "second-order optical susceptibility", "method": {"name": "r²SCAN perturbation theory to third order, for the electrons at low frequency with the ions held", "program": "The DFT code, with our own scripts for the figures over directions", "known_error": "In our tests on 17 crystals with gaps over 1.5 eV in r²SCAN, a main entry was typically 15% from the one measured with infrared light and at worst 3 times it, in NaNO₂, and small entries were far rougher."}, "notes": ["The response has local fields but no excitons, and keeps r²SCAN's own gap, which is about 4.0 eV on its k-mesh, though a mesh can miss the band edges.", "d is half of χ⁽²⁾, in Voigt's notation with x, y and z along a, b and c. Symmetry, and Kleinman's at low frequency, gives the entries that aren't listed, and all change sign in the inverted crystal.", "A powder's d is Kurtz and Perry's root mean square over orientations, which ignores phase matching. The largest d is a size, without its sign.", "Miller's ratio is the powder's d over the cube of the mean linear susceptibility.", "The remaining notes are on the crystal's structure and ground state.", "The gap in r²SCAN is typically 20 to 30% too narrow, by our tests."], "values": {"powder_d_pm_per_V": 0.19, "largest_d_with_pump_and_harmonic_polarised_alike_pm_per_V": 0.32, "light_polarised_for_that_d": "at θ = 73° from z and φ = 127° from x", "d_pm_per_V": {"d22": -0.27, "d16": -0.15, "d14": 0.12, "d23": 0.03}, "refractive_indices_for_light_polarised": {"at θ = 23° from z and φ = 180° from x": 1.757, "along b": 1.757, "at θ = 67° from z and φ = 0° from x": 1.762}, "miller_ratio_pm_per_V": 0.021}, "structure": {"cell": {"a": 5.602, "b": 8.142, "c": 8.146, "beta": 89.99}, "sites": [["Ba", "2a", 0.0022, 0, 0.0919], ["Ba", "2a", 0.0144, 0.6757, 0.4176], ["Ga", "2a", 0.4751, 0.4773, 0.6082], ["Ga", "2a", 0.4994, 0.3354, 0.2456], ["Si", "2a", 0.4616, 0.1953, 0.8902], ["O", "2a", 0.2064, 0.9796, 0.3869], ["O", "2a", 0.2531, 0.6953, 0.1038], ["O", "2a", 0.3129, 0.6654, 0.6808], ["O", "2a", 0.318, 0.4144, 0.4157], ["O", "2a", 0.3307, 0.2518, 0.0647], ["O", "2a", 0.3386, 0.0158, 0.8441], ["O", "2a", 0.3494, 0.3217, 0.7543]], "relaxed_in": "r²SCAN", "starting_structure": "a guess, made by putting other elements into another crystal's structure, and relaxing or resizing it with learned potentials"}, "ground_state": {"method": "r²SCAN", "program": "dft", "energy_above_hull_meV_per_atom": 0, "magnetic_order": "none"}, "run_times": {"this_property": ["r²SCAN DFPT Raman tensors and χ⁽²⁾ with their ground state (24 atoms, 12 k-points, 45-point k-mesh for the density and further k-points of its own for the field's response): 3.4 min on 16 vCPUs (AMD EPYC)."]}}